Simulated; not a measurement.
{"formula": "UTeI", "space_group": "Pmmn", "property": "effective masses", "method": {"name": "r²SCAN+rVV10 without spin–orbit coupling or phonons, as the bare bands' conductivity masses, averaged over each edge's carriers at 300 K", "program": "The DFT code and BoltzTraP2 26.3.1", "known_error": "We have no test on magnets or on bands as narrow as its holes', whose masses depend strongly on the functional, and whose real carriers often hop as small polarons."}, "notes": ["The layers lie in the ab plane.", "A carrier's mass is the harmonic mean over directions.", "The distance to the next band is the least at one k-point, among the states within 0.1 eV of the edge.", "The moments are held in their order, which a real crystal may have lost at 300 K. Another order, even of nearly the same energy, can halve or double a heavy mass.", "Values are capped at 50 mₑ. A heavier mass is only rough, and the interpolation's noise can make it far too light.", "In reality an actinide's 5f bands are much changed by spin–orbit coupling and by correlation, which are left out, so the figures for any edge that is made of them are only a rough guide.", "The remaining notes are on the crystal's structure and ground state.", "A partly filled 5f shell has several states in r²SCAN, and a calculation can end in one that is up to 0.1 eV per atom above the lowest, with another gap and another ranking of the magnetic orders.", "The ground state's moments on uranium are the spins alone, without the orbital moments that spin–orbit coupling brings. The real moments on uranium, and their order, may be quite different, or they may vanish.", "r²SCAN puts the filled 5f levels of uranium too high and the empty ones too low, so the real gap may be much wider than r²SCAN's.", "With spin–orbit coupling a gap in r²SCAN+rVV10 is usually too narrow, so it needn't be nearer the real one than the gap without.", "r²SCAN+rVV10 can choose the wrong magnetic order, or give one to a crystal that really has none."], "caution": "Some of these results are doubtful; see the notes after them.", "values": {"electron_mass_mₑ": 0.68, "electron_masses_by_direction_mₑ": {"along a": 0.38, "along c": 0.67, "along b": 3.1}, "electron_mass_within_layers_mₑ": 0.68, "electron_density_of_states_mass_mₑ": 1.1, "effective_density_of_conduction_states_at_300_K_per_cm3": 3e+19, "distance_to_the_next_conduction_band_of_its_spin_eV": 0.0, "hole_mass_mₑ": 3.9, "hole_masses_by_direction_mₑ": {"along a": 1.3, "along c": "over 50", "along b": "over 50"}, "hole_mass_within_layers_mₑ": 2.6, "hole_density_of_states_mass_mₑ": 6.6, "effective_density_of_valence_states_at_300_K_per_cm3": 4.3e+20, "distance_to_the_next_valence_band_of_its_spin_eV": 0.0}, "structure": {"origin_choice": 2, "cell": {"a": 4.517, "b": 6.27, "c": 8.722}, "sites": [["U", "2a", 0.25, 0.25, 0.1427], ["Te", "2b", 0.25, 0.75, 0.1144], ["I", "2b", 0.25, 0.75, 0.6076]], "relaxed_in": "r²SCAN+rVV10", "starting_structure": "a calculated one from the Alexandria database"}, "ground_state": {"method": "r²SCAN+rVV10", "program": "dft", "energy_above_hull_meV_per_atom": 77, "magnetic_order": "antiferromagnetic"}, "notes_on_the_results": {"notes": ["Holes: 1.33 mₑ along a, 120 along c and over 130 along b, with a harmonic mean of 3.91. Within the layers the mass runs from 1.33 mₑ along a to over 130 along b, with a harmonic mean of 2.64, or 2.59 with the heavier counted as 50. Their density-of-states mass, with all bands and valleys, is 6.62 mₑ. At the edge's own wavevector, the next band of its spin lies 0.13 eV lower. Among the states within 0.1 eV of the edge, that vertical distance falls to zero.", "The gap of these bands, 0.51 eV, is well under HSE06's, 1.48, so their edges may be other states than the real ones, or have other shapes.", "The magnetic cell is twice as large as the crystal's primitive cell. That folds the bands, so the next band can be the same one, brought from another wavevector.", "The remaining notes are on the crystal's structure and ground state.", "In its magnetic order, a distortion shifts atoms by up to 0.02 Å, which is averaged out in the structure that is given."]}, "run_times": {"this_property": ["r²SCAN+rVV10 single point with band energies, 5 runs (12 atoms, 96 k-points, spin-polarised): from 5.4 min (bands at 256 k-points) to 17 min (bands at 39 k-points) on 16 vCPUs, summing to 57 min.", "BoltzTraP2, band interpolation and Boltzmann transport (12 atoms, 20 bands, 525 irreducible k-points): 6 s on 4 vCPUs (AMD EPYC).", "Together these used 15 vCPU-hours."]}}